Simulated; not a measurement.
{"formula": "Ru4Si3", "space_group": "Pnma", "property": "vacancy", "of": {"defect": "Ru vacancy", "site": ["Ru", "4c", 0.346, 0.25, 0.2358], "charge": 0}, "method": {"name": "r²SCAN supercell, relaxed in a fixed cell", "program": "dft", "known_error": "In 25 pure metals the vacancy's energy was 0.3 eV from the measured one on average and up to 1.1 eV off; no alloy or metallic compound was checked, and of magnetic compounds only two oxides, whose O vacancies were 0.3 and 0.9 eV too high."}, "notes": ["It is in a supercell of 112 atoms that repeats every 9.5 Å.", "An element's sites are numbered in the order in which the structure lists them."], "caution": "Some of these results are doubtful; see the notes after them.", "structure": {"cell": {"a": 5.177, "b": 4.008, "c": 17.13}, "sites": [["Ru", "4c", 0.0094, 0.25, 0.1067], ["Ru", "4c", 0.1733, 0.25, 0.5294], ["Ru", "4c", 0.3414, 0.25, 0.8361], ["Ru", "4c", 0.346, 0.25, 0.2358], ["Si", "4c", 0.0043, 0.25, 0.3965], ["Si", "4c", 0.1506, 0.25, 0.9664], ["Si", "4c", 0.377, 0.25, 0.69]], "relaxed_in": "r²SCAN", "starting_structure": "a calculated one from the Materials Project"}, "values": {"formation_energy_with_its_atom_put_in_its_element_eV": 1.52, "the_same_with_no_atom_moved_eV": 1.78, "element_as": "hcp Ru (space group P6_3/mmc)", "change_of_net_moment_muB": 0.0}, "ground_state": {"method": "r²SCAN", "program": "dft", "energy_above_hull_meV_per_atom": 11, "magnetic_order": "none"}, "notes_on_the_results": {"notes": ["Of the sites that DFT relaxed, the cheapest is Ru4.", "Relaxing moves the nearest atoms: 5 Si by between 0.11 Å inwards and 0.06 Å outwards; 8 Ru by between 0.08 Å inwards and 0.09 Å outwards.", "A learned potential (PET-OMat) gave DFT its first guesses, and found no other low minimum by pushing the atoms around this vacancy. Also relaxed: Ru3, 0.20 eV higher (its largest move is Si's 0.24 Å); Ru2, 0.82 eV higher (its largest move is Ru's 0.15 Å); Ru1, 0.85 eV higher (its largest move is Ru's 0.09 Å). That comparison is only on the relaxation's coarser k-points.", "The crystal lies above a mixture that has elemental Ru, so Ru's chemical potential in it may be above the element's, which would raise the energy by as much."]}, "run_times": {"this_property": ["Choice of a supercell: 2 s on 16 vCPUs (AMD EPYC).", "The learned potential PET-OMat, relaxations of a supercell with a vacancy (111 atoms, 4 defect positions): 51 s on 16 vCPUs (AMD EPYC).", "r²SCAN relaxation in a fixed cell, 5 runs (16 k-points): from 2.0 min to 3.7 min (both of those: 111 atoms, 5 steps) on 16 vCPUs (AMD EPYC), summing to 13 min.", "r²SCAN single point, 14 runs: from 35 s (28 atoms, 432 k-points) to 10 min (111 atoms, 108 k-points) on 16 vCPUs (AMD EPYC), summing to 45 min.", "r²SCAN single point (28 atoms, 64 k-points): 24 s on 4 vCPUs (AMD EPYC).", "Together these used 16 vCPU-hours.", "Its runs, timed or not, include those on the perfect crystal, but not any shared ones behind its element's energy."]}}